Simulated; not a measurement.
{"material": "ZrO2 with La on 12.5% of the cation sites and F on 6.25% of the anion sites, stress-free", "series": ["Fluorite oxides with 4 La on cation sites and 4 F on anion sites, in a cell of 32 formula units, stress-free: the host changes", "ZrO2 with 4 X on cation sites and 4 F on anion sites, in a cell of 32 formula units, stress-free: the element X changes", "ZrO2 with n La on cation sites and n F on anion sites, in a cell of 32 formula units, stress-free: the number n changes"], "method": "Plane-wave PAW DFT in our DFT code, with static nuclei, in a neutral periodic cell of 32 formula units, Zr28La4O60F4. Structures were searched with the learned potential PET-MAD, which also proposed the steps, and relaxed on r²SCAN+rVV10's forces at the k-point (¼, ¼, ¼). Values in r²SCAN, PBEsol and LDA are each relaxed again in that functional, on its own lattice, and HSE06's are single points on the r²SCAN+rVV10 structures. Energies, gaps and charges are taken on four k-points that include Γ, after a search for lower electronic states, which also tries spin in the main method, and in the others if the gap is narrow. A gap is between the last filled and the first empty level there, a defect's included. The smooth cutoff is centred at 570 eV, or 510 eV in HSE06. The cell's edges are free and its angles held, but for the monoclinic phase's own. The polar phase's long axis is a, its polar and spacer layers alternate along b, and its polar axis is c. Space groups are those of the pure oxides. Each phase was tested for a plateau by relaxing its atoms further, towards 0.001 eV/Å, and then its cell if they moved, and any fall of over 0.5 meV per formula unit was kept. The cations are in one fixed quasi-random arrangement. Coordinations are Hoppe's effective ones, with their weighted bond lengths. PET-MAD tried each compensating vacancy or guest anion on each site in turn, separately in each stress-free phase. The search for the tetragonal phase leans against forms in which Hf and Zr lose their eighth bond, and of two searches for a sevenfold phase, one that keeps it whole is preferred to one that half collapses. Two cells' levels are lined up by the mean electrostatic potential at their O atoms. There is no vibrational, surface or interface energy.", "known_errors": ["The checks against measurements give mean differences, for r²SCAN+rVV10 unless another method is named. Our marks were set beforehand. A value's is in brackets, and changes between compositions or stresses have to be within 50% of their size, with 80% going the right way.", "The polar phase's lattice constants, against measured ones of HfO2 with Ce, Y or Zr and of ZrO2: 0.6% off on 16 values (mark 1%). This met our marks.", "The HSE06 gap, against a film of Hf0.5Zr0.5O2: 6% too high on 1 value (mark 10%). This met our marks.", "The tetragonal phase's energy over the monoclinic's at 0 K, against the heats of that change in hot HfO2 and ZrO2: 28% too high on 2 values (mark 30%); the change is 98% off. This missed our marks.", "Whether the dopants with which one lab found a high remanent polarisation (Y, La, Sr, Ba, Nd, Sm and Er) favour polar over monoclinic HfO2, at 6.25%, more than those with a low one (Al, Ga, In, Mg, Co and Ni): 42 of 42 pairs go the right way. This met our marks. The order within either group wasn't tested.", "Which way HfO2's phases move with more Y, Sr, Ba, Mg or Ce, against experiment: 5 of 6 go the right way. This met our marks. The wrong one is Mg's.", "Other dopants weren't checked, nor the effects of vacancies or strain.", "VASP's r²SCAN+rVV10 differs by 6% on 23 energies (of 36 meV per formula unit on average).", "In undoped crystals, on 33 energies (of 47 meV per formula unit on average), the differences from the RPA are 6% for r²SCAN+rVV10, 33% for r²SCAN, 13% for PBEsol, 35% for LDA and 50% for HSE06.", "A doped cell's stress-free phases are searched twice, the second time harder. So a lower form may remain.", "Another quasi-random arrangement of the dopants changed 84 energies between phases by 24% on average, and 28 meV per formula unit at most."], "doubts": ["Some of these results are doubtful; see the notes after them."], "energy_over_the_polar_phase_meV_per_formula_unit": {"monoclinic (P2₁/c)": {"r²SCAN+rVV10": -11.9, "r²SCAN": -26.8, "PBEsol": -28.8, "LDA": -15.4, "HSE06": -42.9, "methods_agree_on_the_sign": "yes"}, "antipolar orthorhombic (Pbca)": {"r²SCAN+rVV10": -3.5, "r²SCAN": 0.4, "PBEsol": -2.0, "LDA": -4.5, "HSE06": 2.4, "methods_agree_on_the_sign": "no"}, "tetragonal (P4₂/nmc)": {"r²SCAN+rVV10": 7.6, "r²SCAN": 12.4, "PBEsol": 6.3, "LDA": -8.9, "HSE06": 14.7, "methods_agree_on_the_sign": "no"}}, "lowest_of_these": {"r²SCAN+rVV10": "monoclinic", "r²SCAN": "monoclinic", "PBEsol": "monoclinic", "LDA": "monoclinic", "HSE06": "monoclinic"}, "r²SCAN+rVV10_over_the_polar_phase_in_two_other_quasi_random_arrangements_searched_once_meV_per_formula_unit": [{"monoclinic": -8.8, "antipolar": -4.2, "tetragonal": 9.3}, {"monoclinic": -8.9, "antipolar": -2.3, "tetragonal": 7.6}], "changes": {"from": "ZrO2, stress-free", "the monoclinic (P2₁/c) phase's energy over the polar phase's, in meV per formula unit": {"r²SCAN+rVV10": 22.3, "r²SCAN": 23.6, "PBEsol": 23.9, "LDA": 24.1, "HSE06": 19.8, "methods_agree_on_the_sign": "yes"}, "the antipolar orthorhombic (Pbca) phase's energy over the polar phase's, in meV per formula unit": {"r²SCAN+rVV10": 10.3, "r²SCAN": 10.4, "PBEsol": 9.2, "LDA": 8.7, "HSE06": 9.8, "methods_agree_on_the_sign": "yes"}, "the tetragonal (P4₂/nmc) phase's energy over the polar phase's, in meV per formula unit": {"r²SCAN+rVV10": -19.2, "r²SCAN": -18.0, "PBEsol": -19.7, "LDA": -19.0, "HSE06": -17.0, "methods_agree_on_the_sign": "yes"}, "the polar phase's gap, in eV": {"r²SCAN+rVV10": -0.07, "r²SCAN": -0.06, "PBEsol": -0.06, "LDA": -0.09, "HSE06": -0.07, "methods_agree_on_the_sign": "yes"}, "the polar phase's last filled and first empty levels, in eV": {"HSE06": [-0.07, -0.14]}}, "phases": {"polar orthorhombic (Pca2₁)": {"search": "PET-MAD relaxed 251 starts, of which 251 kept this phase, and r²SCAN+rVV10 refined 18.", "r²SCAN+rVV10": {"a_b_c_A": [5.343, 5.138, 5.191], "volume_per_cation_site_A3": 35.63, "by_element": {"La": {"coordination": 7.1, "bond_A": 2.41, "bader_charge_e": 2.16}, "Zr": {"coordination": 6.6, "bond_A": 2.146, "bader_charge_e": 2.69}, "O": {"coordination": 3.2, "bond_A": 2.155, "bader_charge_e": -1.34}, "F": {"coordination": 2.7, "bond_A": 2.245, "bader_charge_e": -0.81}}, "mean_anion_shifts_from_fluorite_A": {"tetragonal_along_a": 0.345, "polar_along_c": 0.26, "antipolar_along_c": 0.261}, "rms_shift_from_the_pure_phase_A": 0.18}, "r²SCAN": {"a_b_c_A": [5.363, 5.151, 5.205]}, "PBEsol": {"a_b_c_A": [5.327, 5.127, 5.178]}, "LDA": {"a_b_c_A": [5.277, 5.091, 5.139]}, "gap_eV": {"r²SCAN+rVV10": 4.33, "r²SCAN": 4.34, "PBEsol": 3.81, "LDA": 3.81, "HSE06": 5.45}, "lowest_sites_found": [{"what": "F", "bonded_sites": ["Zr", "Zr", "Zr"], "nearest_dopant_A": 3.5}, {"what": "F", "bonded_sites": ["La", "Zr", "Zr"], "nearest_dopant_A": 2.1}, {"what": "F", "bonded_sites": ["Zr", "Zr", "Zr"], "nearest_dopant_A": 3.5}, {"what": "F", "bonded_sites": ["Zr", "Zr", "Zr"], "nearest_dopant_A": 4.4}]}, "monoclinic (P2₁/c)": {"search": "PET-MAD relaxed 251 starts, of which 251 kept this phase, and r²SCAN+rVV10 refined 18.", "r²SCAN+rVV10": {"a_b_c_A": [5.405, 5.246, 5.247], "angles_deg": [90.0, 90.0, 98.6], "volume_per_cation_site_A3": 36.77, "by_element": {"La": {"coordination": 6.8, "bond_A": 2.386, "bader_charge_e": 2.17}, "Zr": {"coordination": 6.6, "bond_A": 2.145, "bader_charge_e": 2.68}, "O": {"coordination": 3.3, "bond_A": 2.157, "bader_charge_e": -1.34}, "F": {"coordination": 2.7, "bond_A": 2.27, "bader_charge_e": -0.81}}}, "r²SCAN": {"a_b_c_A": [5.423, 5.263, 5.258], "angles_deg": [90.0, 90.0, 98.8]}, "PBEsol": {"a_b_c_A": [5.39, 5.239, 5.238], "angles_deg": [90.0, 90.0, 99.0]}, "LDA": {"a_b_c_A": [5.341, 5.196, 5.2], "angles_deg": [90.0, 90.0, 98.9]}, "gap_eV": {"r²SCAN+rVV10": 4.36, "r²SCAN": 4.38, "PBEsol": 3.85, "LDA": 3.85, "HSE06": 5.47}, "last_filled_and_first_empty_levels'_shifts_from_the_polar_phase_eV": {"HSE06": [-0.03, -0.02]}, "lowest_sites_found": [{"what": "F", "bonded_sites": ["La", "Zr", "Zr"], "nearest_dopant_A": 2.2}, {"what": "F", "bonded_sites": ["La", "Zr", "Zr"], "nearest_dopant_A": 2.1}, {"what": "F", "bonded_sites": ["La", "Zr", "Zr"], "nearest_dopant_A": 2.2}, {"what": "F", "bonded_sites": ["La", "Zr", "Zr"], "nearest_dopant_A": 2.2}]}, "antipolar orthorhombic (Pbca)": {"search": "PET-MAD relaxed 251 starts, of which 251 kept this phase, and r²SCAN+rVV10 refined 18.", "r²SCAN+rVV10": {"a_b_c_A": [5.319, 5.129, 5.186], "volume_per_cation_site_A3": 35.37, "by_element": {"La": {"coordination": 7.0, "bond_A": 2.395, "bader_charge_e": 2.17}, "Zr": {"coordination": 6.7, "bond_A": 2.152, "bader_charge_e": 2.69}, "O": {"coordination": 3.3, "bond_A": 2.161, "bader_charge_e": -1.34}, "F": {"coordination": 2.7, "bond_A": 2.248, "bader_charge_e": -0.81}}}, "r²SCAN": {"a_b_c_A": [5.33, 5.143, 5.201]}, "PBEsol": {"a_b_c_A": [5.304, 5.119, 5.173]}, "LDA": {"a_b_c_A": [5.263, 5.082, 5.132]}, "gap_eV": {"r²SCAN+rVV10": 4.22, "r²SCAN": 4.21, "PBEsol": 3.69, "LDA": 3.71, "HSE06": 5.34}, "last_filled_and_first_empty_levels'_shifts_from_the_polar_phase_eV": {"HSE06": [-0.02, -0.13]}, "lowest_sites_found": [{"what": "F", "bonded_sites": ["La", "Zr", "Zr"], "nearest_dopant_A": 2.2}, {"what": "F", "bonded_sites": ["La", "Zr", "Zr"], "nearest_dopant_A": 2.1}, {"what": "F", "bonded_sites": ["Zr", "Zr", "Zr"], "nearest_dopant_A": 3.6}, {"what": "F", "bonded_sites": ["La", "Zr", "Zr"], "nearest_dopant_A": 2.2}]}, "tetragonal (P4₂/nmc)": {"search": "PET-MAD relaxed 275 starts, of which 267 kept this phase, and r²SCAN+rVV10 refined 18.", "r²SCAN+rVV10": {"a_b_c_A": [5.181, 5.183, 5.253], "volume_per_cation_site_A3": 35.26, "by_element": {"La": {"coordination": 7.9, "bond_A": 2.431, "bader_charge_e": 2.17}, "Zr": {"coordination": 6.6, "bond_A": 2.152, "bader_charge_e": 2.69}, "F": {"coordination": 2.7, "bond_A": 2.229, "bader_charge_e": -0.81}, "O": {"coordination": 3.3, "bond_A": 2.17, "bader_charge_e": -1.35}}, "rms_shift_from_the_pure_phase_A": 0.26, "share_of_Hf_and_Zr_with_eight_bonds_of_those_that_vacancies_allow": 0.61}, "r²SCAN": {"a_b_c_A": [5.191, 5.192, 5.281]}, "PBEsol": {"a_b_c_A": [5.166, 5.168, 5.231]}, "LDA": {"a_b_c_A": [5.129, 5.13, 5.17]}, "gap_eV": {"r²SCAN+rVV10": 4.44, "r²SCAN": 4.46, "PBEsol": 3.93, "LDA": 3.92, "HSE06": 5.58}, "last_filled_and_first_empty_levels'_shifts_from_the_polar_phase_eV": {"HSE06": [-0.04, 0.1]}, "lowest_sites_found": [{"what": "F", "bonded_sites": ["La", "Zr", "Zr", "Zr"], "nearest_dopant_A": 2.1}, {"what": "F", "bonded_sites": ["Zr", "Zr", "Zr", "Zr"], "nearest_dopant_A": 4.2}, {"what": "F", "bonded_sites": ["Zr", "Zr", "Zr", "Zr"], "nearest_dopant_A": 4.2}, {"what": "F", "bonded_sites": ["La", "Zr", "Zr", "Zr"], "nearest_dopant_A": 2.1}]}, "non-polar orthorhombic (Pbcn)": {"search": "PET-MAD relaxed 603 starts, of which 89 kept this phase, and r²SCAN+rVV10 refined 18.", "not_found": "In r²SCAN+rVV10 it relaxed to a structure nearer to the tetragonal phase. It ended 0.28 Å rms from the pure tetragonal phase, with 0 atoms over 0.7 Å from its sites, and 17% of the way to the polar phase. That end lies at +35.2 meV per formula unit from the polar phase."}}, "r²SCAN+rVV10_structure_of_the_polar_phase": {"cell_A": [[10.687, 0.0, 0.0], [0.0, 10.277, 0.0], [0.0, 0.0, 10.383]], "fractional_positions": {"La": "0.0086 0.9969 0.0055; 0.2368 0.5056 0.2621; 0.5022 0.5022 0.5051; 0.4931 0.7552 0.7578", "Zr": "0.0153 0.0094 0.4979; 0.9936 0.2391 0.2524; 0.9861 0.2440 0.7504; 0.0037 0.5126 0.0026; 0.0090 0.5077 0.5092; 0.9815 0.7422 0.2547; 0.9830 0.7406 0.7491; 0.2375 0.0051 0.2568; 0.2302 0.0066 0.7425; 0.2719 0.2155 0.9883; 0.2662 0.2406 0.5016; 0.2352 0.5146 0.7442; 0.2639 0.7355 0.0037; 0.2506 0.7458 0.5088; 0.5227 0.0033 0.0009; 0.5260 0.0294 0.4981; 0.4906 0.2348 0.2434; 0.4875 0.2420 0.7528; 0.5154 0.5015 0.9983; 0.4850 0.7444 0.2390; 0.7397 0.0096 0.2490; 0.7375 0.0143 0.7391; 0.7633 0.2374 0.9913; 0.7747 0.2487 0.4938; 0.7254 0.5249 0.2564; 0.7379 0.5064 0.7499; 0.7624 0.7351 0.9943; 0.7637 0.7488 0.5010", "O": "0.1494 0.1445 0.1314; 0.1197 0.1494 0.3766; 0.1342 0.1435 0.6230; 0.1279 0.1526 0.8681; 0.0550 0.4004 0.1661; 0.1741 0.4101 0.4620; 0.0682 0.4109 0.6925; 0.1188 0.6562 0.1214; 0.1004 0.6470 0.3871; 0.1271 0.6469 0.6296; 0.1118 0.6270 0.8749; 0.0697 0.9107 0.2099; 0.1862 0.9178 0.4359; 0.0643 0.9081 0.6743; 0.1903 0.8896 0.9071; 0.3904 0.1059 0.1191; 0.3733 0.1027 0.3718; 0.3908 0.1215 0.6189; 0.3716 0.0908 0.8685; 0.3995 0.3429 0.3842; 0.3274 0.3502 0.6705; 0.4275 0.3325 0.9258; 0.3925 0.6096 0.1229; 0.3624 0.6483 0.3790; 0.3587 0.6161 0.6311; 0.3573 0.5950 0.8850; 0.3141 0.8413 0.1855; 0.3190 0.8640 0.6551; 0.4320 0.8378 0.9634; 0.6392 0.1405 0.1197; 0.6204 0.1526 0.3679; 0.6402 0.1602 0.6171; 0.6171 0.1394 0.8712; 0.5645 0.4066 0.1756; 0.6874 0.4032 0.4133; 0.5750 0.4062 0.7028; 0.6831 0.4004 0.9347; 0.6306 0.6457 0.1255; 0.6188 0.6593 0.3676; 0.6506 0.6396 0.6256; 0.6242 0.6276 0.8855; 0.5731 0.9129 0.1806; 0.6854 0.9180 0.4235; 0.5785 0.9322 0.6592; 0.6763 0.8986 0.9119; 0.8783 0.1300 0.1331; 0.8699 0.1097 0.3755; 0.8882 0.1112 0.6220; 0.8587 0.1158 0.8655; 0.9348 0.3478 0.4161; 0.8279 0.3501 0.6643; 0.9336 0.3409 0.9273; 0.8754 0.6063 0.1274; 0.8585 0.6128 0.3776; 0.8868 0.6119 0.6281; 0.8632 0.5951 0.8771; 0.8250 0.8535 0.1633; 0.9292 0.8463 0.4287; 0.8189 0.8472 0.6739; 0.9217 0.8196 0.9170", "F": "0.1855 0.4000 0.9371; 0.3264 0.3336 0.1461; 0.4428 0.8606 0.4231; 0.8108 0.3538 0.1749"}}, "notes_on_the_results": {"doubts": ["The cell that is listed as tetragonal is so only on average. It has distorted with the cell's own period, and only 61% of the Hf and Zr that could have eight bonds keep them. An undistorted tetragonal phase would lie higher."]}, "run_times": ["one phase's search with PET-MAD, and its r²SCAN+rVV10 relaxations in our DFT code, 20 runs (96 atoms): 815 to 14,217 s each on 8 vCPUs (AMD EPYC, Intel Xeon).", "tighter r²SCAN+rVV10 relaxations of the phases in our DFT code, 12 runs (96 atoms): 60 to 197 s each on 8 vCPUs (AMD EPYC, Intel Xeon).", "r²SCAN+rVV10 single points in our DFT code, with a search for lower electronic states and Bader charges (96 atoms): 1,589 s on 8 vCPUs (Intel Xeon).", "the phases, bands and saddle relaxed again in r²SCAN, in our DFT code, with steps from PET-MAD (96 atoms): 2,774 s on 8 vCPUs (Intel Xeon).", "tighter r²SCAN relaxations of the phases in our DFT code (96 atoms): 569 s on 8 vCPUs (Intel Xeon).", "r²SCAN single points in our DFT code, with a search for lower electronic states (96 atoms): 528 s on 8 vCPUs (AMD EPYC 9755).", "the phases, bands and saddle relaxed again in PBEsol, in our DFT code, with steps from PET-MAD (96 atoms): 1,082 s on 8 vCPUs (Intel Xeon).", "tighter PBEsol relaxations of the phases in our DFT code (96 atoms): 330 s on 8 vCPUs (Intel Xeon).", "PBEsol single points in our DFT code, with a search for lower electronic states (96 atoms): 172 s on 8 vCPUs (AMD EPYC).", "the phases, bands and saddle relaxed again in LDA, in our DFT code, with steps from PET-MAD (96 atoms): 1,274 s on 8 vCPUs (Intel Xeon).", "tighter LDA relaxations of the phases in our DFT code (96 atoms): 240 s on 8 vCPUs (AMD EPYC).", "LDA single points in our DFT code, with a search for lower electronic states (96 atoms): 135 s on 8 vCPUs (AMD EPYC).", "HSE06 single points in our DFT code, with a search for lower electronic states, 2 runs (96 atoms): 13 to 54 s each on one H100.", "r²SCAN+rVV10 single points in our DFT code, with a search for lower electronic states, 2 runs (96 atoms): 185 to 511 s each on 8 vCPUs (AMD EPYC, Intel Xeon)."]}